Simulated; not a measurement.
{"formula": "VTe2", "space_group": "C2/m", "property": "magnetocrystalline anisotropy and orbital moments", "method": {"name": "r²SCAN with spin–orbit coupling, in the projected form, by second variation, summed by tetrahedra", "program": "dft", "known_error": "On 20 ferromagnetic metals in our tests, given their measured structures and orders, it had the measured easy direction for 16 and the anisotropy constant within a factor of two for 10, but another order can reverse its sign. r²SCAN has no unique form for spins that can tilt. On 60 random magnets with small cells, in the DFT code but with smearing, older PAW data and coarser k-meshes, the spin–orbit part in its multicollinear form, which we trust less, differed from the projected form's by a median of 21%, and had the other sign for 6. In the projected form, second variation came within 10% of self-consistent runs for 56 of the 58 of those that had both."}, "notes": ["The remaining notes are on the crystal's structure and ground state.", "r²SCAN+rVV10 can give a metal moments that are too large, or that the real one lacks, and can choose the wrong order.", "r²SCAN's large moments on V made several metals' volumes over 5% too large in our tests."], "caution": "Some of these results are doubtful; see the notes after them.", "structure": {"cell": {"a": 6.256, "b": 3.823, "c": 6.493, "beta": 90.73}, "sites": [["V", "2a", 0, 0, 0], ["Te", "4i", 0.3335, 0, 0.7443]], "relaxed_in": "r²SCAN+rVV10", "starting_structure": "a calculated one from the Materials Project"}, "values": {"anisotropy_constant_MJ_per_m3": 0.8, "anisotropy_energy_meV_per_magnetic_atom": 0.39, "easy_axis": "b", "hard_axis": "[0.02 0 1]", "direction_is_clear_of_the_k_point_error": true, "spin_magnetisation_T": 0.2, "orbital_moments_μB": {"spins along b": {"V": -0.029, "Te": 0.011}, "spins along a": {"V": -0.006, "Te": 0.011}}}, "ground_state": {"method": "r²SCAN+rVV10", "program": "dft", "energy_above_hull_meV_per_atom": 99, "magnetic_order": "ferromagnetic", "kind_of_order_is_decided_in_this_method": false}, "notes_on_the_results": {"notes": ["Spin–orbit coupling is added to the collinear state by second variation. In r²SCAN the spin moments within atomic spheres are V 1.56, Te −0.14 μB.", "The easiest direction is b. Spins along a cost 0.387 meV per magnetic atom more, and along [0.02 0 1], the hardest, 1.001. The barrier between the first two is K = 0.80 MJ/m³, to within about 0.17 from the k-points and how they are summed.", "In meV per magnetic atom, the energy along a less that along b is made of +0.373 from spin–orbit coupling in second variation with smearing, +0.015 from removing the smearing and −0.001 from the dipolar fields between the atoms (without a sample's shape). Half the change in each element's spin–orbit energy is V +0.069, Te +0.366. That splits what two elements cause together equally between them, and would add up to the first part if second order were exact.", "Orbital moments are means over a site's atoms, projected on orthogonalised (Löwdin) atomic orbitals, in second variation, and positive where parallel to the atom's spin.", "The anisotropy field 2|K|/M would be 10.2 T and the hardness 5.08, but no field, magnetic hardness or energy product is given as a value where μ₀M is under 0.2 T.", "The dipolar part is summed over the spin density of the run without spin–orbit coupling. It leaves out each atom's field on itself, taking an atom to be all the points that lie nearest to it.", "In its projected form, r²SCAN sees the spin density only along the direction that is being tested, so a tilt of the spins away from that direction has no exchange field.", "The finest k-mesh has 13,500 points. The directions' energies are summed on it by tetrahedra, which have no smearing but converge more slowly with the k-mesh. The density, the spin and orbital moments and the elements' shares have a Gaussian smearing of 0.1 eV. The PAW data and the cutoff, of 429 eV, are the defaults of the DFT code.", "The anisotropy is for 0 K, and includes the dipolar energy. We haven't tested the orbital moments against measurements. The anisotropy belongs to the distorted crystal, and can be quite different in space group P-3m1, with which the relaxation began.", "The remaining notes are on the crystal's structure and ground state.", "The crystal's relaxation began in space group P-3m1 with 3 atoms in the primitive cell, and didn't keep that symmetry.", "The crystal lies 99 meV per atom above another structure of this formula, one built by analogy with a form of MnTe₂, in space group Pa-3.", "The magnetic order is undecided, since the lowest states are too close to rank with confidence."]}, "run_times": {"this_property": ["r²SCAN single point (3 atoms, 500 k-points, spin-polarised): 24 s on 4 vCPUs (Intel Xeon).", "NumPy and SciPy, dipolar sum over the spin density: 2 s on 4 vCPUs (Intel Xeon).", "r²SCAN single point with force-theorem magnetic anisotropy, continued from the converged state, 2 runs (3 atoms, 500 k-points, spin-polarised): 2.8 min (4,000-point k-mesh for the non-self-consistent bands) and 6.3 min (13,500-point k-mesh for the non-self-consistent bands) on 4 vCPUs (Intel Xeon).", "Together these used 38 vCPU-minutes."]}}